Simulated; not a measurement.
{"formula": "BaY2Ge3O10", "space_group": "P2_1/m", "property": "lattice thermal conductivity", "of": {"temperature_K": 600}, "method": {"name": "the phonons' Boltzmann equation with three-phonon, four-phonon and isotope scattering, and wave-like tunnelling between branches, on forces from r²SCAN", "program": "The DFT code, phono3py 4.13 and FourPhonon 1.3, with our own scripts for the force constants", "known_error": "In our test of r²SCAN near 300 K on 7 crystals with such strongly damped phonons, it was typically a factor of 1.4 from the measured value, and mostly too low."}, "notes": ["The crystal is taken as perfectly ordered, and any mixing of its elements on one kind of site, as in a solid solution, would usually lower the conductivity, and greatly if their masses differ widely.", "The conductivity is a mean over directions, for the perfect lattice as it is at 0 K, whether or not that survives to this temperature.", "The force constants were fitted to the forces in 70 randomly displaced supercells, with Born charges found by perturbation theory with r²SCAN.", "The strongest bonds set the cubic forces' share, which says little of a loosely held atom.", "The carriers' medians are weighted by the heat that each mode carries, and that of the free path needn't be the product of the other two. These medians follow whichever modes still carry the heat, so more scattering can raise them.", "Branches are counted from the lowest at each wavevector.", "The phonons' mesh has 147 wavevectors, and a listed mode's share of the heat is that of all its equivalent wavevectors together. The modes nearest Γ also stand for the longer waves that the mesh misses, so their shares, and those of the lowest frequencies, depend on the mesh. The four-phonon rates are sampled at random, so the lifetime and share of a mode that is scattered mostly that way can be far off.", "Tunnelling between branches is in the conductivity, and is left out of the shares of the heat and of the medians.", "An element's sites are numbered in the order in which the structure lists them.", "Wavevectors q are in the reciprocal axes of the conventional cell.", "The remaining notes are on the crystal's structure and ground state.", "The gap in r²SCAN is typically 20 to 30% too narrow, by our tests."], "caution": "Some of these results are doubtful; see the notes after them.", "structure": {"cell": {"a": 5.599, "b": 12.425, "c": 7.001, "beta": 106.41}, "sites": [["Ba", "2e", 0.2344, 0.25, 0.4879], ["Y", "4f", 0.1518, 0.6012, 0.1758], ["Ge", "2e", 0.4199, 0.25, 0.0246], ["Ge", "4f", 0.3052, 0.5523, 0.7017], ["O", "2e", 0.1202, 0.25, 0.8604], ["O", "2e", 0.6583, 0.25, 0.9119], ["O", "4f", 0.1165, 0.5402, 0.8633], ["O", "4f", 0.1358, 0.6174, 0.4875], ["O", "4f", 0.4318, 0.1384, 0.184], ["O", "4f", 0.4479, 0.0686, 0.6809]], "relaxed_in": "r²SCAN", "starting_structure": "a guess, made by putting other elements into another crystal's structure, and relaxing or resizing it with learned potentials"}, "values": {"conductivity_W_per_m_K": 1.8, "conductivity_by_axis_W_per_m_K": {"a": 1.9, "b": 1.6, "c": 1.9}, "principal_conductivities_W_per_m_K": [1.6, 1.7, 1.9], "isotopically_pure_conductivity_W_per_m_K": 1.8, "conductivity_in_100_nm_grains_W_per_m_K": 1.6, "conductivity_by_axis_within_one_100_nm_grain_W_per_m_K": {"a": 1.6, "b": 1.5, "c": 1.6}, "frequency_below_which_heat_is_carried_in_100_nm_grains_cm-1": {"50%": 57, "90%": 264}, "percent_of_heat_by_the_lowest_three_branches_in_100_nm_grains": 55, "lattice_thermal_diffusivity_mm2_per_s": 0.67, "isochoric_heat_capacity_MJ_per_m3_K": 2.6, "heat_carriers": {"median_free_path_nm": 11, "median_speed_km_per_s": 2.4, "median_lifetime_ps": 4.5, "percent_of_heat_capacity_that_carries_half_the_heat": 0.69}, "frequency_below_which_heat_is_carried_cm-1": {"50%": 49, "90%": 219}, "percent_of_heat_by_frequency_cm-1": {"0 to 50": 51, "50 to 100": 25, "100 to 150": 7, "150 to 200": 5, "200 to 250": 2, "250 to 300": 2, "300 to 350": 1, "350 to 400": 1, "over 400": 4}, "percent_of_heat_by_branch": {"1": 22, "2": 24, "3": 17, "4": 6, "5": 3, "6": 1, "7 to 96": 28}, "modes_that_carry_the_most_heat": [{"branch": 1, "at": "q = (1/7, 0, 0)", "equivalent_wavevectors": 2, "frequency_cm-1": 25, "speed_km_per_s": 2.8, "lifetime_ps": 28, "percent_of_heat": 4.5}, {"branch": 3, "at": "q = (0, 0, 1/7)", "equivalent_wavevectors": 2, "frequency_cm-1": 42, "speed_km_per_s": 5.6, "lifetime_ps": 8.9, "percent_of_heat": 4.2}, {"branch": 2, "at": "q = (0, 0, 1/7)", "equivalent_wavevectors": 2, "frequency_cm-1": 20, "speed_km_per_s": 2.8, "lifetime_ps": 29, "percent_of_heat": 3.5}, {"branch": 3, "at": "q = (1/7, 0, −1/7)", "equivalent_wavevectors": 2, "frequency_cm-1": 58, "speed_km_per_s": 5.3, "lifetime_ps": 5.1, "percent_of_heat": 2.8}, {"branch": 1, "at": "q = (0, 1/3, 1/7)", "equivalent_wavevectors": 4, "frequency_cm-1": 29, "speed_km_per_s": 3.1, "lifetime_ps": 7.7, "percent_of_heat": 2.5}, {"branch": 3, "at": "q = (1/7, 0, 0)", "equivalent_wavevectors": 2, "frequency_cm-1": 45, "speed_km_per_s": 4.5, "lifetime_ps": 6.2, "percent_of_heat": 2.5}, {"branch": 2, "at": "q = (1/7, 0, −1/7)", "equivalent_wavevectors": 2, "frequency_cm-1": 30, "speed_km_per_s": 2.8, "lifetime_ps": 17, "percent_of_heat": 2.4}, {"branch": 2, "at": "q = (0, 1/3, 0)", "equivalent_wavevectors": 2, "frequency_cm-1": 29, "speed_km_per_s": 3.2, "lifetime_ps": 10, "percent_of_heat": 2.4}], "heat_capacity_weighted_anharmonic_linewidth_percent_of_frequency": 4.7, "cubic_forces_at_classical_thermal_displacements_percent_of_harmonic": 22, "four_phonon_percent_of_heat_carrying_phonons_scattering": 17, "tunnelling_percent_of_conductivity": 35}, "ground_state": {"method": "r²SCAN", "program": "dft", "energy_above_hull_meV_per_atom": 2, "magnetic_order": "none"}, "notes_on_the_results": {"notes": ["The direction of the lowest principal value lies along b.", "The conductivity would be 16% higher without four-phonon scattering, and unchanged in the relaxation-time approximation.", "Our own correction for the longest sound waves, which phono3py's mesh samples poorly, gives 11% of the conductivity.", "The grains' walls are taken to scatter every phonon. The conductivity in grains includes 0.61 W/(m K) of tunnelling, which was calculated again with the walls' scattering added to the modes' widths. The values by axis within one grain include tunnelling.", "Tunnelling isn't calculated again for the mean values without four-phonon scattering and with one isotope of each element, but is held at 0.61 W/(m K).", "By the fitted force constants, the lowest optical mode at Γ is 61 cm⁻¹, moving the atoms mostly along c, with 35% of its kinetic energy on Y, 29% on Ge (29% on Ge2) and 27% on O; and the lowest mode of the waves that double the cell, at q = (0, 1/2, 0), is 31 cm⁻¹, moving the atoms mostly along c, with 33% of its kinetic energy on Ge (22% on Ge2 and 10% on Ge1), 27% on Y, 24% on O and 16% on Ba. Under 40 cm⁻¹ the fit can be off by tens of cm⁻¹, and can hide a weak instability. A mode can be low because its atoms are heavy, so these shares needn't show which atom is held most loosely.", "At 600 K its phonons are strongly damped. Heat then also shifts their frequencies, which is left out, and can change the value by a third or more.", "A separate calculation of its harmonic spectrum, by frozen waves, found no imaginary mode at its own wavevectors."]}, "run_times": {"this_property": ["Drawing of randomly displaced supercells: 4 s on 4 vCPUs (AMD EPYC).", "r²SCAN single point, 74 runs: from 8 s (160 atoms, 1 k-point) to 69 s (160 atoms, 6 k-points) on 16 vCPUs, summing to 27 min.", "r²SCAN DFPT permittivity and Born charges with their ground state (32 atoms, 24 k-points, further k-points of its own for the field's response): 33 s on 16 vCPUs (Intel Xeon).", "phono3py and FourPhonon, phonon Boltzmann transport with three-phonon scattering and randomly sampled four-phonon processes, after a fit of force constants to given forces (32 atoms, 147 three-phonon q-points): 14 min on 16 vCPUs (AMD EPYC).", "Together these used 11 vCPU-hours."]}}